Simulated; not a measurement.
{"formula": "Ba3YZn4", "space_group": "P4/mmm", "property": "electric field gradients and quadrupole couplings", "method": {"name": "r²SCAN", "program": "dft", "known_error": "In our tests on 74 crystals, 83 quadrupole couplings of various elements lay typically 10% from the measured ones, and within 25% four times in five, though small ones can be far off."}, "caution": "Some of these results are doubtful; see the notes after them.", "values": {"sites": null}, "structure": {"cell": {"a": 3.905, "c": 15.957}, "sites": [["Ba", "1a", 0, 0, 0], ["Ba", "2g", 0, 0, 0.2651], ["Y", "1b", 0, 0, 0.5], ["Zn", "2h", 0.5, 0.5, 0.1296], ["Zn", "2h", 0.5, 0.5, 0.4123]], "relaxed_in": "r²SCAN", "starting_structure": "a guess, made by putting other elements into a known structure and scaling its cell"}, "ground_state": {"method": "r²SCAN", "program": "dft", "energy_above_hull_meV_per_atom": 86, "magnetic_order": "none"}, "notes_on_the_results": {"notes": ["The gradients are for atoms at rest. Vzz is the tensor's principal value of largest size, in 10²¹ V/m², and η its asymmetry. C_Q is the size of eQVzz/h, for ⁶⁷Zn, which has spin 5/2 and Q = +122 mb (Stone, IAEA, INDC(NDS)-0833, 2021). A site's number counts its element's sites in the structure's order. None is given as a value, since a gradient at Zn didn't settle.", "The gradient at Zn1 didn't settle, since its Vzz of about −0.26 changes by 0.11 on a coarser mesh of k-points.", "At Zn2, Vzz = −0.82 along c (towards a neighbouring Zn) and η = 0, so ⁶⁷Zn has C_Q = 2.43 MHz and its highest NQR line at 0.729 MHz.", "Vzz at other sites: Ba1 −3.90, Ba2 −4.68, Y +8.67.", "At another element's site that isn't called unsure, a coarser mesh of k-points may change the gradient by up to a quarter, or by 0.04 × 10²¹ V/m² where it is small.", "The remaining notes are on the crystal's structure and ground state.", "The crystal's relaxation moved far from the starting structure."]}, "run_times": {"this_property": ["r²SCAN single point with electric field gradients (8 atoms, 1,734 k-points): 15 s on 16 vCPUs (AMD EPYC).", "r²SCAN single point with electric field gradients (8 atoms, 768 k-points): 28 s on 4 vCPUs (AMD EPYC).", "Together these used 5.9 vCPU-minutes."]}}